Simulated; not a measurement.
{"formula": "CaZrRuO6", "space_group": "P-31c", "property": "band gap", "method": {"name": "HSE06, without phonons or spin–orbit coupling", "program": "dft", "known_error": "In our one test on a magnet of a 4d or 5d metal HSE06's gap was about 2 eV wider than the measured one, and in 44 magnetic insulators of 3d metals it missed by 0.7 eV on average."}, "notes": ["The least direct gap is taken within one spin.", "HSE06's band edges were sought on its k-mesh, at points where the ground state's bands lie at or near their edges, and where its own levels pointed to a narrower gap. So a place that symmetry doesn't fix is usually taken from those bands, and is only rough.", "Coordinates of k are in the reciprocal axes of the conventional cell.", "The remaining notes are on the crystal's structure and ground state.", "Without a U, r²SCAN can turn an insulating oxide or halide with moments into a metal.", "r²SCAN can give a metal moments that are too large, or that the real one lacks, and can choose the wrong order."], "caution": "Some of these results are doubtful; see the notes after them.", "structure": {"cell": {"a": 5.305, "c": 9.761}, "sites": [["Ca", "2b", 0, 0, 0], ["Zr", "2c", "1/3", "2/3", 0.25], ["Ru", "2d", "2/3", "1/3", 0.25], ["O", "12i", 0.0246, 0.3764, 0.6404]], "relaxed_in": "r²SCAN", "starting_structure": "a calculated one from the Alexandria database"}, "values": {"band_gap_eV": 0.5, "gap_type": "indirect", "valence_top_at": "near k = (0.31, 0.23, 0.14)", "conduction_bottom_at": "Γ", "least_direct_gap_eV": 0.57, "least_direct_gap_at": "Γ"}, "ground_state": {"method": "r²SCAN", "program": "dft", "energy_above_hull_meV_per_atom": 120, "band_gap_eV": 0.0, "magnetic_order": "ferromagnetic"}, "notes_on_the_results": {"notes": ["Both edges belong to the majority spin.", "HSE06 can hold up moments and open a false gap in a compound of a 4d or 5d metal that is really a metal, as many ruthenates and molybdates are.", "The remaining notes are on the crystal's structure and ground state.", "The Ru ions lie on a symmetry axis and, by a rough count from the net moment, may have their d level partly filled. Uniform strains that split it led to no clearly lower state, but no run started from a Jahn–Teller distortion that alternates from ion to ion. So r²SCAN could have missed a gap that needs such a distortion, or an order of the orbitals or charges.", "The ground state leaves out spin–orbit coupling, which is strong on Ru, and can change or remove the moments, and with them the order and any gap."]}, "run_times": {"this_property": ["HSE06 single point with band energies, 3 runs (18 atoms, 75 k-points, spin-polarised): from 55 s (bands at 3 k-points) to 87 s (bands at 10 k-points) on 16 vCPUs (AMD EPYC), summing to 3.7 min.", "PBEsol+U single point, 6 runs (18 atoms, 12 k-points, spin-polarised): 7 to 13 s each on 4 vCPUs (AMD EPYC), summing to 61 s.", "PBEsol+U search for the lowest filling of the orbitals (18 atoms, 12 k-points, spin-polarised, light settings): 53 s on 4 vCPUs (AMD EPYC).", "Together these used 67 vCPU-minutes."]}}